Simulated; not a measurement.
{"formula": "ZnSbO2Br", "space_group": "P2_1/m", "property": "refractive index and optical absorption", "method": {"name": "r²SCAN+rVV10 by independent particles, moved to HSE06's gap, without excitons, local fields, phonons or spin–orbit coupling", "program": "dft", "known_error": "In our tests on 54 crystals with direct gaps over 1.2 eV, it missed the refractive index measured below the gap by 3% on average, while Abbe numbers were about a quarter too high, and absorption near the edge was often only half the measured."}, "notes": ["Local fields would lower the index and the absorption most for light polarised perpendicular to its layers. In our tests on four layered semiconductors, that index less the one within the layers was 0.2 to 0.6 too high, so a large birefringence may be half the real one, and a small one many times too small or of the wrong sign.", "The onsets share the error of HSE06's gap. In our tests on 31 oxides and halides of Zn, Cd, Ga, In, Ge, Sn or Sb, HSE06's gap was nearly always narrower than the measured one, by 0.55 eV on average.", "Coordinates of k are in the reciprocal axes of the conventional cell.", "The remaining notes are on the crystal's structure and ground state.", "The gap in r²SCAN+rVV10 is typically 20 to 30% too narrow, by our tests."], "caution": "Some of these results are doubtful; see the notes after them.", "values": {"refractive_index_at_long_wavelengths": 2.09, "electronic_permittivity": 4.35, "refractive_index_at_589_nm": 2.16, "refractive_index_at_589_nm_by_polarisation": {"along b": 2.13, "at 34° from c": 2.15, "at 35° from a": 2.19}, "birefringence_at_long_wavelengths": 0.06, "birefringence_at_589_nm": 0.064, "abbe_number": 21, "onset_of_direct_absorption_at_1_per_μm_eV": 4.24, "onset_above_band_gap_eV": 0.69, "onset_of_direct_absorption_at_10_per_μm_eV": 4.29, "direct_absorption_at_589_nm_per_μm": 0, "efficiency_of_an_ideal_solar_cell_0.5_μm_thick_by_direct_absorption_percent": 0.0}, "structure": {"cell": {"a": 6.643, "b": 4.024, "c": 6.978, "beta": 91.06}, "sites": [["Zn", "2e", 0.1046, 0.25, 0.1276], ["Sb", "2e", 0.1757, 0.25, 0.62], ["O", "2e", 0.006, 0.25, 0.8559], ["O", "2e", 0.9532, 0.25, 0.399], ["Br", "2e", 0.4482, 0.25, 0.2175]], "relaxed_in": "r²SCAN+rVV10", "starting_structure": "a calculated one from the Alexandria database"}, "ground_state": {"method": "r²SCAN+rVV10", "program": "dft", "energy_above_hull_meV_per_atom": 32, "magnetic_order": "none"}, "notes_on_the_results": {"notes": ["Every transition is moved up by 0.76 eV, which makes the least direct gap 4.24 eV, as in HSE06. The band gap in HSE06 is 3.55 eV, and without phonons nothing is absorbed between the two.", "The transition across r²SCAN+rVV10's least direct gap, at a point near k = (0.47, 0, 0.08), is allowed: its Kane energy 2|p|²/m is 1.80 eV, as a mean over polarisations.", "The polarisations' onsets lie close together: their spread, from where one reaches 1 per μm to where all do, is 0.02 eV.", "Up to 11 eV, the mean ε₂, smoothed by 0.1 eV, has peaks of 3.5 at 4.9 eV, 6.7 at 6.4 eV and 4.7 at 10.1 eV.", "Spin–orbit coupling, which is left out, narrows the least direct gap by 0.07 eV, and may move the onsets by as much."]}, "run_times": {"this_property": ["HSE06 single point with band energies (10 atoms, 54 k-points, bands at 9 k-points): 28 s on 16 vCPUs (Intel Xeon).", "r²SCAN+rVV10 single point with independent-particle optics (10 atoms, 90 k-points, 45-point k-mesh for the optics, 84 bands, k·p interpolation between the k-points): 34 s on 4 vCPUs (Intel Xeon).", "r²SCAN+rVV10 single point with independent-particle optics (10 atoms, 90 k-points, 1 k-point for the optics, 19 empty bands): 26 s on 4 vCPUs (Intel Xeon).", "Together these used 11 vCPU-minutes."]}}